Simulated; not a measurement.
{"film": "amorphous In–Ga–Zn oxide (In:Ga:Zn = 4:1:1)", "defect": "one H in an oxygen vacancy", "method": "Plane-wave PAW DFT in VASP 6.6.1, with the potentials In_d, Ga_d_GW, Zn, O and H, at 450 eV, in a periodic amorphous cell of about 72 metal atoms, made self-consistent at the one k-point (¼, ¼, ¼). Each run begins with a rough one in PBEsol, which in a charged cell gives a BRMIX warning, as it starts from neutral atoms. Every run is a single point at a structure that r²SCAN relaxed in our DFT code, in a cell that a learned potential had quenched. A defect's structure is a minimum from a search about one site. It needn't be the lowest there, nor its charge the stable one. The cell has one defect for about 100 O, and a uniform background cancels any charge. Its O are matched to the perfect film's by the least movement, which also names any vacant site, and a distance from the defect is from the nearest of that site and its H. r²SCAN and LAK are meta-GGAs, and HSE06 is a screened hybrid. A shift is a core electron's binding energy, as XPS sees it, less its element's mean in the perfect cell. An initial-state shift has no hole, and is that of the depth of r²SCAN's 1s level, for the metals too. A shift with the hole comes from the cost in total energy of taking an electron from one atom's O 1s, In 3d, Ga 2p or Zn 2p shell and out of the cell, while the valence electrons relax, without spin, and the atoms and the other core electrons are held. That cost less the 1s level's depth is set against its mean over eight O, or two atoms of that metal, drawn at random from the perfect cell, and the difference is added to the initial-state shift. A defect's cell is aligned with the perfect one on the levels of the half of the atoms that lie furthest from the defect. The atoms described are any hydroxyl's O, the nearest metal to any H on metal and, where electrons are trapped, the nearby metal or pair of metals whose spheres gain most s electrons in r²SCAN. Beside an H, those must also match the metals that hold the electrons in our DFT code. If that leaves no O or no metal, the most changed one is added, which is that within 4 Å whose 1s level the defect moves most, up or down. In, Ga and Zn count as bonded to O within 2.65, 2.35 and 2.5 Å, and to H within 2.45, 2.2 and 2.25, and H to O within 1.3.", "film's_making": "The film is modelled by 7 cubic, periodic and stoichiometric cells of 174 atoms, with no surface and no hydrogen of their own. A learned potential cooled each from a melt, at 10 K/ps from 1,900 to 700 K, at no pressure. 1 more of this film's cells was dropped for beginning to crystallise. r²SCAN relaxed the cells to zero pressure, though a cube keeps a shear stress of about 1 GPa, and aged them: it put a vacancy (neutral, and +2) or a proton at each O, or a hydride beside each metal atom, relaxed, undid that and relaxed again, and kept any form that was over 0.04 eV lower with no O–O or metal–metal bond. A wider search can still find lower ones. A sputtered or ALD film isn't made so, and its structure may differ.", "known_errors": "An initial-state shift can have the wrong sign beside a defect: in our first 450 or so defects, r²SCAN's hole added 0.4 to 1.0 eV at a hydroxyl, and took 0.3 to 1.0 eV from a metal with trapped electrons, 0.2 ± 0.1 from a hydride's metal and 0.1 ± 0.2 from an O beside a vacancy. Beside a charged defect that was alone, with no free carriers, the shifts would be roughly 0.2 eV higher for each positive charge and lower for each negative one, which can be 100% of them, and that isn't added. The few drawn atoms leave the zero of the shifts with a hole unsure by about 0.04 eV, or 8% of a shift of 0.5 eV. In five defects' cells, a cutoff of 600 eV or four k-points moved r²SCAN's shifts by at most 0.01 eV, or 2% of their mean size. Between gases, such shifts were within about 5% of those of PySCF with all electrons, though each metal had only two or three gases. No larger cell was tried, and no second code has repeated a film.", "lab_check": "Against hydroxyls' measured O 1s shifts in eight crystalline hydroxides and oxyhydroxides, r²SCAN's were 14% (0.16 eV) off on average, mostly too small, which passes our bar of 25%. LAK's and HSE06's were 12% off. In amorphous InGaZnO₄, ZnGa₂O₄ and ZnAl₂O₄, seven separations of O 1s from a metal's line, less the same in that metal's own oxide, were 92% (0.23 eV) off in r²SCAN, which misses that bar, though the sources themselves scatter by 0.1 to 0.3 eV. The shifts of metal–metal bonds in GaSe and InSe had the right sign and were 33% too small, but are too few for a test. No shift at a vacancy or a hydride was checked.", "series": "XPS shifts: single H atoms in oxygen vacancies in amorphous In–Ga–Zn oxide (In:Ga:Zn = 4:1:1)", "cell": {"name": "cell 6, site 170", "atoms_with_no_defect": "In48 Ga12 Zn12 O102", "side_Å": 13.17, "film's_density_g/cm³": 6.37}, "charge": "+1", "hydrogen_is": "H on metal", "metals_about_the_vacant_site_in_the_perfect_film": "In3", "atoms_within_4_Å_of_the_defect_or_described_below,_by_their_numbers_in_this_cell,_xyz_in_Å": "the vacant site: -0.21 0.07 -0.17; H 173: 0.00 0.00 0.00; In 2: 0.84 -1.56 0.53; In 40: 0.43 1.64 1.39; In 45: -2.29 0.73 -1.41; O 147: -1.84 1.98 0.34; O 110: 1.99 0.11 1.68; O 127: -1.07 -0.46 -2.68; O 119: -1.15 -2.05 1.61; O 92: -0.80 0.77 2.78; O 155: 1.97 -1.98 -1.20; O 89: -3.20 -0.60 0.02; In 25: -2.34 -0.39 2.00; O 111: -0.96 2.31 -2.21; In 28: 0.44 0.80 -3.17; O 122: 2.22 1.01 -2.19; O 134: 0.71 3.21 0.15; Zn 71: 2.08 2.50 -1.09; O 164: -0.17 -3.59 -0.37; Ga 53: -0.87 3.57 -0.80; Zn 61: 1.52 0.26 3.60; O 74: 1.68 -3.08 1.79", "atoms": [{"line": "O 1s of atom 127", "is": "the most changed O within 4 Å", "neighbours_(and_how_many_O_each_metal_has)": "In at 2.03 Å (5 O), In at 2.12 Å (5 O), In at 2.16 Å (5 O)", "from_the_defect_Å": 2.71, "in_the_perfect_film": "In at 2.00 Å (5 O), In at 2.12 Å (5 O), In at 2.15 Å (6 O)", "moved_from_there_Å": 0.23, "initial-state_shift_in_r²SCAN_eV": -0.41, "of_which_the_change_from_the_perfect_film_eV": 0.41, "shift_with_the_hole_eV": {"r²SCAN": -0.48, "LAK": -0.46, "HSE06": -0.47}}, {"line": "In 3d of atom 2", "is": "the nearest metal to an H on metal", "neighbours": "O at 2.10, 2.14, 2.32, 2.33 and 2.44 Å; H at 1.85 Å; nearest metal In at 3.15 Å", "from_the_defect_Å": 1.85, "in_the_perfect_film": "O at 2.07, 2.12, 2.17, 2.32, 2.34 and 2.41 Å; nearest metal In at 3.15 Å", "moved_from_there_Å": 0.05, "initial-state_shift_in_r²SCAN_eV": 0.49, "of_which_the_change_from_the_perfect_film_eV": 0.44, "shift_with_the_hole_eV": {"r²SCAN": 0.33, "LAK": 0.34, "HSE06": 0.3}}], "other_atoms_within_4_Å": {"columns": "the atom (and its neighbours), its distance from the defect in Å, its initial-state shift in r²SCAN, and the change in that from the perfect film, in eV", "rows": ["In 40 (5 O and 1 H, was 6 O) 2.19 0.50 0.49", "In 45 (5 O, was 6 O) 2.51 -0.17 0.42", "O 147 (In2Ga2) 2.57 0.12 0.28", "O 110 (In3Zn) 2.61 0.38 0.16", "O 119 (In4) 2.85 0.27 0.14", "O 92 (In3) 2.99 -0.25 0.11", "O 155 (In2Ga) 3.04 0.13 0.04", "O 89 (In2Ga) 3.08 0.00 0.18", "In 25 (5 O) 3.08 0.20 0.13", "O 111 (In3Ga) 3.12 -0.17 0.17", "In 28 (5 O) 3.15 0.00 0.19", "O 122 (In2Zn) 3.28 -0.15 0.07", "O 134 (InGaZn, was InGaZn2) 3.29 0.40 -0.29", "Zn 71 (4 O) 3.43 0.15 -0.14", "O 164 (In4) 3.61 -0.10 0.03", "Ga 53 (5 O) 3.62 -0.32 -0.04", "Zn 61 (4 O) 3.92 0.14 0.08", "O 74 (In4) 3.94 -0.07 0.08"]}, "initial-state_shifts_in_r²SCAN_of_the_cell's_101_O": {"mean_change_from_the_perfect_film_of_the_12_within_4_Å_eV": 0.12, "greatest_eV": {"here": 0.56, "at_the_same_sites_in_the_perfect_film": 0.69}, "number_over_+0.8_eV": {"here": 0, "at_the_same_sites_in_the_perfect_film": 0}}, "rough_addition_to_the_shifts_beside_the_defect_if_it_were_alone,_with_no_background_or_free_carriers,_as_a_point_charge_in_the_film's_calculated_static_permittivity_eV": 0.18, "mean_seconds_for_one_hole_on_16_vCPUs,_with_the_last_two_starting_from_r²SCAN's_orbitals": {"the start in PBEsol": 192, "r²SCAN": 316, "LAK": 440, "HSE06": 2138}, "run_times": ["r²SCAN ground state, with core levels and field gradients, in VASP, 2 runs (174 atoms): 631 to 996 s each on 16 vCPUs (AMD EPYC).", "single points with a core hole in r²SCAN, then LAK, then HSE06, in VASP, 2 runs (174 atoms): 3,062 to 3,116 s each on 16 vCPUs (AMD EPYC).", "LAK ground state, with core levels and field gradients, in VASP (174 atoms): 709 s on 16 vCPUs (Intel Xeon).", "HSE06 ground state, with core levels and field gradients, in VASP (174 atoms): 4,093 s on 16 vCPUs (Intel Xeon)."]}